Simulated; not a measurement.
{"formula": "Mn6AlGe", "space_group": "P4/mmm", "property": "relaxed structure and formation energy", "method": {"name": "r²SCAN", "program": "dft", "known_error": "On magnetic metals in our tests, it missed measured formation enthalpies by 0.08 eV per atom and volumes by 2% on average. Its competing phases and elements may have used one too. Put on one zero, their energies agreed within 0.13 meV per atom in nine of ten, but about one magnetic run in fifty ended in another state."}, "notes": ["The hull is built from a list of measured and predicted phases of these elements, in the same method. Most of those were relaxed by a learned potential and then loosely by DFT, which in a few left the potential's cell as it was.", "In our tests the cohesive energies of 22 transition metals missed by 0.4 eV per atom on average, and a compound carries its elements' errors in proportion.", "The states at the Fermi level are averaged over about 0.1 eV.", "A label such as Mn1 counts that element's sites, in the structure's order.", "The formation energy is relative to antiferromagnetic δ-Mn (lower in r²SCAN than its usual form), fcc Al and diamond Ge.", "r²SCAN can give a metal moments that are too large, or that the real one lacks, and can choose the wrong order.", "r²SCAN's large moments on Mn made several metals' volumes over 5% too large in our tests."], "caution": "Some of these results are doubtful; see the notes after them.", "structure": {"cell": {"a": 3.748, "c": 7.735}, "sites": [["Mn", "1a", 0, 0, 0], ["Mn", "1b", 0, 0, 0.5], ["Mn", "4i", 0, 0.5, 0.2509], ["Al", "1c", 0.5, 0.5, 0], ["Ge", "1d", 0.5, 0.5, 0.5]], "relaxed_in": "r²SCAN", "before_relaxation": {"source": "a guess, made by putting other elements into another crystal's structure, and relaxing or resizing it with learned potentials", "space_group": "P4/mmm", "cell": {"a": 3.843, "c": 7.7}, "sites": [["Mn", "1a", 0, 0, 0], ["Mn", "1b", 0, 0, 0.5], ["Mn", "4i", 0, 0.5, 0.249], ["Al", "1c", 0.5, 0.5, 0], ["Ge", "1d", 0.5, 0.5, 0.5]]}}, "values": {"formation_energy_eV_per_atom": -0.143, "energy_above_hull_meV_per_atom": 27, "cohesive_energy_eV_per_atom": 3.5, "band_gap_eV": 0.0, "states_at_fermi_level_per_eV_per_atom": 0.48, "unenhanced_sommerfeld_coefficient_mJ_per_K2_per_mol_of_atoms": 1.13, "density_g_per_cm3": 6.56, "volume_Å3_per_atom": 13.58, "magnetic_order": "ferrimagnetic", "kind_of_order_is_decided_in_this_method": true, "net_moment_μB_per_formula_unit": 0.2, "dimensions_of_bonding": 3, "is_polar": false, "nearest_neighbours_Å": {"Mn–Al": 2.65, "Mn–Ge": 2.65, "Mn–Mn": 2.65}, "neighbours": {"Mn1": "4 Al at 2.65 Å and 8 Mn at 2.70 Å [cuboctahedron]", "Mn2": "4 Ge at 2.65 Å and 8 Mn at 2.69 Å [cuboctahedron]", "Mn3": "8 Mn (4 at 2.65, 2 at 2.69 and 2 at 2.70 Å), 2 Ge at 2.69 Å and 2 Al at 2.70 Å [cuboctahedron]", "Al": "12 Mn (4 at 2.65 and 8 at 2.70 Å) [cuboctahedron]", "Ge": "12 Mn (4 at 2.65 and 8 at 2.69 Å) [cuboctahedron]"}, "shortest_distances_of_other_pairs_Å": {"Al–Al": 3.75, "Ge–Ge": 3.75, "Al–Ge": 3.87}, "lowest_mixture_of_other_formulas": [{"formula": "Mn3Al", "space_group": "I4/mmm", "share_of_atoms": 0.5, "formation_energy_eV_per_atom": -0.186, "structure_is_from": "our own calculations"}, {"formula": "Mn5Ge2", "space_group": "Ibam", "share_of_atoms": 0.292, "formation_energy_eV_per_atom": -0.169, "structure_is_from": "the Materials Project"}, {"formula": "Mn4Ge", "space_group": "I4/m", "share_of_atoms": 0.208, "formation_energy_eV_per_atom": -0.132, "structure_is_from": "our own calculations"}], "energy_above_that_mixture_meV_per_atom": 27}, "notes_on_the_results": {"notes": ["DFT reaches this structure both by itself and after a learned potential has taken the relaxation's first steps. No distortion of lower symmetry was looked for, except any that an order of spins or orbitals brings, so the crystal may be unstable against one.", "Learned potentials relaxed some other structures of this formula and put them higher, and DFT didn't calculate them. The nearest is in space group Pm-3, and is estimated to lie about 150 meV per atom higher.", "The relaxed crystal is itself among the listed phases, one built by analogy with a form of Ni₆AlGe.", "In its magnetic order, a distortion shifts atoms by up to 0.02 Å, which is averaged out in the structure that is given."]}, "run_times": {"relaxation_and_ground_state": ["The learned potential PET-OMat, first guess at the structure, which DFT may not use (8 atoms): 9 s on 4 vCPUs (AMD EPYC).", "r²SCAN single point, 19 runs (8 atoms, spin-polarised): from 7 s (100 k-points) to 46 s (384 k-points, light settings) on 4 vCPUs (AMD EPYC), summing to 6.6 min.", "r²SCAN single point, 7 runs (spin-polarised): from 9 s (16 atoms, 192 k-points, light settings) to 16 s (16 atoms, 200 k-points, light settings) on 16 vCPUs (AMD EPYC), summing to 86 s.", "r²SCAN relaxation, 5 runs (8 atoms, spin-polarised): from 13 s (384 k-points, 2 steps) to 25 s (384 k-points, 9 steps) on 16 vCPUs (AMD EPYC), summing to 1.7 min.", "r²SCAN relaxation (8 atoms, 128 k-points, spin-polarised, 4 steps): 13 s on 4 vCPUs (AMD EPYC).", "r²SCAN single point (8 atoms, 384 k-points, spin-polarised, light settings): 2.7 min on 4 vCPUs (AMD EPYC).", "r²SCAN relaxation, with its SCF unconverged (8 atoms, 384 k-points, spin-polarised, 1 step): 1.7 min on 16 vCPUs (AMD EPYC).", "r²SCAN relaxation (8 atoms, 384 k-points, spin-polarised, 10 steps): 10 min on 16 vCPUs (AMD EPYC).", "r²SCAN single point with band energies (8 atoms, 800 k-points, bands at 342 k-points, spin-polarised): 20 s on 16 vCPUs (AMD EPYC).", "Together these used 4.7 vCPU-hours."]}}